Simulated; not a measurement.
{"formula": "YInTeSe", "space_group": "R3m", "property": "spin–orbit splittings at the band edges", "method": {"name": "r²SCAN with spin–orbit coupling", "program": "dft", "known_error": "In our tests on 11 semiconductors with no atom heavier than tellurium, r²SCAN's split-off energies were typically 5% under the measured ones (in Carrier and Wei, arXiv:cond-mat/0403409), while its gaps are usually too narrow, and its spin splittings have had only one test against measurement (Sakano et al., arXiv:1205.3005)."}, "notes": ["The bands, and so the gap, were made self-consistent with spin–orbit coupling, with no atom moved.", "Coordinates of k are in the reciprocal axes of the conventional cell.", "The remaining notes are on the crystal's structure and ground state.", "Without spin–orbit coupling, a narrow gap in r²SCAN+rVV10 of a compound of Sb, Te, Hg or Tl can be too wide as well as too narrow."], "values": {"r²SCAN_gap_without_the_coupling_eV": 0.61, "r²SCAN_gap_with_the_coupling_eV": 0.55, "valence_top_at": "zone-boundary point k = (0, 0, 1.5)", "conduction_bottom_at": "zone-boundary point k = (0, 0.5, 1)", "valence_spin_splitting_meV": 0, "valence_spin_splitting_coefficient_α_eV_Å": 0.1, "conduction_spin_splitting_meV": 0, "conduction_spin_splitting_coefficient_α_eV_Å": 0.06}, "structure": {"cell": {"a": 4.239, "c": 23.971}, "sites": [["Y", "3a", 0, 0, 0], ["In", "3a", 0, 0, 0.1639], ["Te", "3a", 0, 0, 0.5862], ["Se", "3a", 0, 0, 0.3932]], "relaxed_in": "r²SCAN+rVV10", "starting_structure": "a calculated one from the Alexandria database"}, "ground_state": {"method": "r²SCAN+rVV10", "program": "dft", "energy_above_hull_meV_per_atom": 79, "magnetic_order": "none"}, "notes_on_the_results": {"notes": ["Without the coupling, neither edge is a threefold level that lies clear of the other bands, so no split-off energy is given.", "Spins at the valence edge: the band's two branches lie within 1 meV of each other. Near the zone-boundary point k = (0, 0, 1.5) they part by 2αk, with a linear coefficient α of 0.10 eV Å across [0 0 1] and next to nothing along it. The spins circle round the point at right angles to k, in Rashba's pattern. Their component along any one axis makes up at most 50% of their squared length, with each direction of k weighted by its splitting squared. Rashba's pattern makes up 100% of the spins' squared length, with the same weights.", "Spins at the conduction edge: the band's two branches lie within 1 meV of each other. Near the zone-boundary point k = (0, 0.5, 1) they part by 2αk, with a linear coefficient α of 0.06 eV Å roughly along [1 3 −1], under 0.05 along [1 0 0], and next to nothing at right angles to both. The spins mix Rashba's pattern with Dresselhaus's. Their component along any one axis makes up at most 86% of their squared length, with each direction of k weighted by its splitting squared. The points that are equivalent to it, or nearly, have other axes, and over them all the share is 44%. Rashba's pattern makes up 19% of the spins' squared length, with the same weights."]}, "run_times": {"this_property": ["r²SCAN single point, 2 runs (4 atoms): 7 s (81 k-points) and 12 s (392 k-points) on 4 vCPUs (AMD EPYC).", "r²SCAN single point with band energies, 2 runs (4 atoms, 242 k-points): 10 s (bands at 33 k-points) and 21 s (bands at 150 k-points) on 4 vCPUs (AMD EPYC).", "r²SCAN+SOC single point with band energies (4 atoms, 196 k-points, with a search for the band edges over many further k-points): 12 s on 16 vCPUs (AMD EPYC).", "Together these used 6.5 vCPU-minutes."]}}